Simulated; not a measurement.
{"film": "organosilicate glass (SiCOH) with CH₂ as a quarter of its bridges", "guest": "Sn", "method": "Plane-wave PAW DFT in our DFT code, at Γ, in fixed periodic cells with one added atom of the guest. Many starts were proposed by a learned potential, and r²SCAN found every structure here, with a cutoff of 330 eV, coarse grids and a held total spin. Energies are single points at those structures, with a free spin and the program's search for lower electronic states, in r²SCAN, r²SCAN+rVV10 and PBEsol at 570 eV, and in HSE06 and DD-PBE0 at 510 eV. (The cutoffs are smooth, and the program's warnings quote their upper ends, 10% higher.) Another method may prefer another site, spin or path than r²SCAN's. DD-PBE0 is PBE0 with 1/ε∞ of exact exchange, here 0.44. A full shell with a wide gap was tested for a magnetic state only in r²SCAN. There is no spin–orbit coupling, and no thermal or zero-point term. A cell's highest filled and lowest empty Kohn–Sham levels are given where they lie at the guest, shifted for its images, which can put them outside the gap.", "cells": "The film is modelled by 5 periodic cells, with no surface, which were chosen from 12 for a low energy and a wide gap. Each was built from chosen groups, with no dangling bond, by Wooten, Winer and Weaire's bond switching on our own rough springs, at a chosen 1.75 g/cm³, so its chemistry is assumed, and a deposited film has more defects. The learned potential PET-MAD-S 1.6 then relaxed each, with or without a brief anneal, and kept whichever of 50 or more local disturbances lowered it, and r²SCAN+rVV10 relaxed it to zero stress. This record uses 3 of them.", "check_against_measurements": "We found no measured energy of solution or charge level to check these against. Ten ions' bonds in silica, two silicate glasses and As₂Se₃ were a mean of 3.7% from those in X-ray absorption, and mostly too long, which missed our mark of 3%. The measured ions have compensating charges nearby, which these lack, and six are in a glass of another composition.", "known_errors": "Cells scatter by a median 0.14 eV, and in 10 trials another seed's first search moved the stablest energy by a mean of 0.15 eV (each about 6% of a typical one), and at worst by 0.65 eV. In cells four times as large, 9 energies at charge +1 moved by a mean of 0.02 eV (about 1%), 16 at +2 by 0.10 eV (2%), and 10 at higher charges by 0.25 eV (5%), and at worst by 0.53 eV. About a tenth of charged sites have a potential that is centred away from the guest, and can be further off. VASP's r²SCAN, at the same structures, differed from 21 energies of solution by a mean of 0.04 eV (1.5%). A search twice as hard found a site over 0.1 eV lower for 16 of 81 charges, and ended that much higher for 3. Real films have rarer and deeper sites, and other defects, than a few small cells do, and their density may differ.", "film_alone": {"atoms_in_a_cell": {"Si": 32, "C": 16, "O": 48, "H": 32}, "density_g_per_cm3": 1.85, "r²SCAN_permittivity_at_Γ_as_a_median_of_three_cells": {"static": 3.51, "optical": 2.25}, "gap_at_Γ_eV": {"r²SCAN": 5.6, "r²SCAN+rVV10": 5.43, "PBEsol": 5.04, "HSE06": 6.34, "DD-PBE0": 8.67}}, "definitions": "An energy of solution is that of moving one atom from its own crystal (white (β) Sn, relaxed in each semilocal method on a dense mesh), or from the vacuum, to the lowest site found in a cell. Any electrons go to or from the middle of that method's gap. A real contact sets another Fermi level, and each eV higher adds the charge × 1 eV, so a negative energy needn't mean that the metal dissolves. A charge is the whole cell's, and needn't be the guest's oxidation state. Its images are corrected by Kumagai and Oba's scheme. Charges from 0 to +3 were tried. A learned potential relaxed over 100 starts in a cell, in its voids and its bonds, and at each charge r²SCAN relaxed the lowest few and some others. The guest replaces no atom, so a slow reaction with the film could end lower. A charge has values only if r²SCAN leaves no loose electron, hole or spin in the film in at least half of the cells, though the film's own bonds may take up or give a pair of electrons. A level under 0 or over the gap lies in a band. Two of the film's atoms count as bonded up to 0.33 Å over their covalent radii's sum, unless both are Si, Ge, B or P and they share two or more N, O or C neighbours. A bond is listed as broken or made only if their distance also changes by over 0.5 Å, and a metal's contacts with metals, Si or Ge aren't listed.", "stablest_charge_at_mid-gap": {"r²SCAN": "0", "r²SCAN+rVV10": "0", "PBEsol": "0", "HSE06": "0", "DD-PBE0": "0"}, "its_mean_energy_of_solution_eV": {"from_its_crystal": {"r²SCAN": 1.89, "r²SCAN+rVV10": 1.81, "PBEsol": 2.1}, "from_the_free_atom": {"r²SCAN": -1.24, "r²SCAN+rVV10": -1.58, "PBEsol": -1.47, "HSE06": -0.94, "DD-PBE0": -0.91}}, "references'_moments_μB": {"the_free_atom": 2.0}, "mean_charge_levels_over_the_valence_edge_eV": {"r²SCAN": {"+2/+1": 1.29, "+1/0": 2.04}, "r²SCAN+rVV10": {"+2/+1": 1.3, "+1/0": 2.04}, "PBEsol": {"+2/+1": 1.41, "+1/0": 1.84}, "HSE06": {"+2/+1": 1.9, "+1/0": 2.68}, "DD-PBE0": {"+2/+1": 3.12, "+1/0": 4.01}}, "methods_agree_on": {"the_stablest_charge": true, "the_sign_from_its_crystal": true, "the_sign_from_the_free_atom": true}, "by_charge": {"0": {"mean_from_its_crystal_eV": {"r²SCAN": 1.89, "r²SCAN+rVV10": 1.81, "PBEsol": 2.1}, "mean_from_the_free_atom_eV": {"r²SCAN": -1.24, "r²SCAN+rVV10": -1.58, "PBEsol": -1.47, "HSE06": -0.94, "DD-PBE0": -0.91}, "r²SCAN_lowest_sites": {"cell 1": {"from_its_crystal_eV": 1.84, "film's_bonds_changed": {"broken": {"C–H": 1}}, "neighbours_Å": "H 1.78, C 2.29, O 2.61", "guest's_Bader_charge_e": 1.0, "cell's_moment_μB": 0, "highest_filled_level": {"over_the_film's_valence_edge_eV": 1.56, "share_on_the_guest": 0.45}, "lowest_empty_level": {"over_the_film's_valence_edge_eV": 4.92, "share_on_the_guest": 0.52}, "atoms_within_3.6_Å_of_the_guest_xyz": "H -0.17 1.64 0.66; C -1.90 0.24 -1.25; O -0.95 -0.35 2.41; H -1.89 -0.63 -1.92; O 0.08 2.09 -2.13; O 2.77 1.11 1.15; Si -1.55 1.78 -2.19; H 2.23 -2.60 -0.60; O -3.19 0.54 1.28; O 1.51 -0.13 3.14; Si -3.47 0.25 -0.31"}, "cell 3": {"from_its_crystal_eV": 2.0, "film's_bonds_changed": {"broken": {"C–H": 1}}, "neighbours_Å": "H 1.78, C 2.26, O 2.51", "guest's_Bader_charge_e": 0.94, "cell's_moment_μB": 0, "highest_filled_level": {"over_the_film's_valence_edge_eV": 1.42, "share_on_the_guest": 0.46}, "lowest_empty_level": {"over_the_film's_valence_edge_eV": 4.68, "share_on_the_guest": 0.44}}}}, "+1": {"mean_from_its_crystal_eV": {"r²SCAN": 2.65, "r²SCAN+rVV10": 2.48, "PBEsol": 2.78}, "mean_from_the_free_atom_eV": {"r²SCAN": -0.48, "r²SCAN+rVV10": -0.91, "PBEsol": -0.79, "HSE06": -0.45, "DD-PBE0": -0.59}, "r²SCAN_lowest_sites": {"cell 1": {"from_its_crystal_eV": 2.58, "charge_correction_in_that_eV": 0.45, "film's_bonds_changed": "none", "neighbours_Å": "O 2.41, O 2.43", "guest's_Bader_charge_e": 0.84, "cell's_moment_μB": 1.0, "guest's_Hirshfeld_moment_μB": 0.78, "highest_filled_level": {"over_the_film's_valence_edge_eV": 1.54, "share_on_the_guest": 0.69}, "lowest_empty_level": {"over_the_film's_valence_edge_eV": 3.35, "share_on_the_guest": 0.64}, "atoms_within_3.6_Å_of_the_guest_xyz": "O -0.32 0.94 2.20; O 1.56 -1.66 0.86; O -0.93 2.63 0.40; H -1.07 -2.84 0.73; Si -0.27 2.60 1.91; O 3.03 -0.83 -1.18; Si 3.05 -1.73 0.16; Si 0.94 -2.64 2.13"}, "cell 2": {"charge_correction_in_that_eV": 0.46, "film's_bonds_changed": "none", "neighbours_Å": "O 2.30, O 2.35", "guest's_Bader_charge_e": 0.85, "cell's_moment_μB": 1.0, "guest's_Hirshfeld_moment_μB": 0.72, "highest_filled_level": {"over_the_film's_valence_edge_eV": 1.27, "share_on_the_guest": 0.63}, "lowest_empty_level": {"over_the_film's_valence_edge_eV": 3.0, "share_on_the_guest": 0.58}}, "cell 3": {"from_its_crystal_eV": 2.61, "charge_correction_in_that_eV": 0.45, "film's_bonds_changed": "none", "neighbours_Å": "O 2.37, O 2.42", "guest's_Bader_charge_e": 0.85, "cell's_moment_μB": 1.0, "guest's_Hirshfeld_moment_μB": 0.75, "highest_filled_level": {"over_the_film's_valence_edge_eV": 1.4, "share_on_the_guest": 0.67}, "lowest_empty_level": {"over_the_film's_valence_edge_eV": 3.15, "share_on_the_guest": 0.62}, "atoms_within_3.6_Å_of_the_guest_xyz": "O 2.08 -0.50 1.04; O 0.56 2.35 0.15; O -3.04 -0.50 0.23; H -1.47 -1.88 -2.02; O 1.77 -2.67 -0.50; Si 0.53 2.80 1.77; O 2.81 1.62 -0.90; O 1.58 1.77 2.45; Si 1.73 2.82 -0.94; Si 2.71 -2.01 0.65; O -0.94 2.48 2.28; Si 2.51 0.44 2.42; H 2.25 -0.72 -2.62"}}}, "+2": {"mean_from_its_crystal_eV": {"r²SCAN": 4.16, "r²SCAN+rVV10": 3.89, "PBEsol": 3.88}, "mean_from_the_free_atom_eV": {"r²SCAN": 1.03, "r²SCAN+rVV10": 0.51, "PBEsol": 0.31, "HSE06": 0.82, "DD-PBE0": 0.63}, "r²SCAN_lowest_sites": {"cell 1": {"from_its_crystal_eV": 4.06, "charge_correction_in_that_eV": 1.74, "film's_bonds_changed": "none", "neighbours_Å": "O 2.42, O 2.42, O 2.46, O 2.47", "guest's_Bader_charge_e": 1.54, "cell's_moment_μB": 0, "lowest_empty_level": {"over_the_film's_valence_edge_eV": 2.48, "share_on_the_guest": 0.53}}, "cell 2": {"charge_correction_in_that_eV": 1.7, "film's_bonds_changed": "none", "neighbours_Å": "O 2.40, O 2.44, O 2.46, O 2.54", "guest's_Bader_charge_e": 1.54, "cell's_moment_μB": 0, "lowest_empty_level": {"over_the_film's_valence_edge_eV": 1.6, "share_on_the_guest": 0.6}}, "cell 3": {"from_its_crystal_eV": 4.11, "charge_correction_in_that_eV": 1.75, "film's_bonds_changed": "none", "neighbours_Å": "O 2.39, O 2.45, O 2.52, O 2.56, O 2.64", "guest's_Bader_charge_e": 1.56, "cell's_moment_μB": 0, "lowest_empty_level": {"over_the_film's_valence_edge_eV": 1.39, "share_on_the_guest": 0.53}, "atoms_within_3.6_Å_of_the_guest_xyz": "O 1.24 1.42 -1.47; O 0.75 -2.02 -1.17; O 0.54 0.50 2.41; O -1.86 0.35 1.72; O -1.15 2.14 -1.02; H -1.99 -2.07 -1.01; H -0.63 -2.42 1.76; O 2.62 -0.67 1.57; H 1.11 -2.60 1.49; Si 0.10 2.53 -2.03; Si -0.96 0.81 3.01; C 0.14 -3.10 1.38; Si -0.05 -3.38 -0.46; Si 2.75 0.93 -2.09; Si 1.99 -0.12 2.98; Si 2.18 -2.01 -2.02"}}}}, "charges_with_no_value": {"+3": "In r²SCAN a hole lies in the film, or in a new bond between its anions, in most or all of the cells."}, "doubts": ["Some of these results are doubtful; see the notes after them."], "notes_on_the_results": {"doubts": ["No lower charge than the stablest was tried."]}, "run_times": ["the guest's starting places, by geometry alone, 3 runs: 25 to 26 s each on 4 vCPUs (Intel Xeon).", "relaxations with a learned potential, and not DFT, 24 runs (129 atoms): 6 to 34 s each on one shared H100.", "relaxations at each charge, in r²SCAN at the searches' cutoff, in our DFT code, 3 runs (129 atoms): 1,929 to 6,113 s each on 8 vCPUs (AMD EPYC 9755, Intel Xeon).", "single points in r²SCAN, then r²SCAN+rVV10, then PBEsol, with the search for lower states, in our DFT code, 12 runs (128 to 129 atoms): 62 to 524 s each on 8 vCPUs (AMD EPYC, Intel Xeon).", "single points in HSE06, then DD-PBE0, with the search for lower states, in our DFT code, 3 runs (128 atoms): 14 to 16 s each on one H200.", "single points in HSE06, then DD-PBE0, with the search for lower states, in our DFT code, 9 runs (129 atoms): 16 to 37 s each on one H100.", "relaxations of the film with the guest taken out, in r²SCAN at the searches' cutoff, in our DFT code, 3 runs (128 atoms): 226 to 272 s each on 4 vCPUs (AMD EPYC).", "the free atom in r²SCAN, in our DFT code (1 atoms): 185 s on 8 vCPUs (AMD EPYC).", "the free atom in r²SCAN+rVV10, in our DFT code (1 atoms): 380 s on 8 vCPUs (AMD EPYC).", "the free atom in PBEsol, in our DFT code (1 atoms): 100 s on 8 vCPUs (AMD EPYC).", "the free atom in HSE06, in our DFT code (1 atoms): 107 s on 8 vCPUs (AMD EPYC).", "the free atom in DD-PBE0, in our DFT code (1 atoms): 113 s on 8 vCPUs (AMD EPYC 9755).", "the guest's own crystal, relaxed in r²SCAN, in our DFT code (4 atoms): 27 s on 8 vCPUs (AMD EPYC).", "the guest's own crystal, relaxed in r²SCAN+rVV10, in our DFT code (4 atoms): 42 s on 8 vCPUs (AMD EPYC).", "the guest's own crystal, relaxed in PBEsol, in our DFT code (4 atoms): 17 s on 8 vCPUs (AMD EPYC)."]}